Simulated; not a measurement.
{"formula": "Ag12Au3Ga", "space_group": "P4/mmm", "property": "plasma frequency and Fermi velocity", "method": {"name": "r²SCAN", "program": "The DFT code and BoltzTraP2 26.3.1", "known_error": "In our tests on 28 metals, its plasma frequencies missed the measured ones by 13% in the median and were mostly too high, most of all in the magnets Fe and FeSn, at 1.7 and 2.6 times the measured."}, "notes": ["BoltzTraP2 interpolated the bands from 1224 irreducible k-points. The sums over the Fermi surface are at 300 K, without spin–orbit coupling. The plasma frequency is Drude's, unscreened. All electrons are taken to have one mean free path λ, which isn't calculated. Correlations that make electrons heavier are left out."], "values": {"plasma_frequency_eV": 7.14, "rms_fermi_velocity_1e5_m_per_s": 11.3, "resistivity_times_mean_free_path_1e-16_ohm_m2": 11.4, "lowest_plasma_frequency_eV": 7.12, "highest_plasma_frequency_eV": 7.19, "resistivity_times_mean_free_path_along_best_axis_1e-16_ohm_m2": 11.3, "resistivity_times_mean_free_path_along_worst_axis_1e-16_ohm_m2": 11.6}, "structure": {"cell": {"a": 4.107, "c": 16.339}, "sites": [["Ag", "1a", 0, 0, 0], ["Ag", "1b", 0, 0, 0.5], ["Ag", "2g", 0, 0, 0.2517], ["Ag", "4i", 0, 0.5, 0.1256], ["Ag", "4i", 0, 0.5, 0.3774], ["Au", "1c", 0.5, 0.5, 0], ["Au", "2h", 0.5, 0.5, 0.2508], ["Ga", "1d", 0.5, 0.5, 0.5]], "relaxed_in": "r²SCAN", "starting_structure": "a calculated one from the Alexandria database"}, "ground_state": {"method": "r²SCAN", "program": "dft", "energy_above_hull_meV_per_atom": 21, "magnetic_order": "none"}, "notes_on_the_results": {"notes": ["The plasma frequency is 7.12 eV in the ab plane and 7.19 along c, with a root mean square of 7.14. On their own k-mesh, these sums have 0.26 states per eV and atom at the Fermi level.", "The resistivity times λ is 11.3 × 10⁻¹⁶ Ω m² in the ab plane and 11.6 along c, with a harmonic mean of 11.4."]}, "run_times": {"this_property": ["r²SCAN single point with band energies, 11 runs (16 atoms, 196 k-points): from 13 s (bands at 40 k-points) to 81 s (bands at 320 k-points) on 16 vCPUs, summing to 6.8 min.", "BoltzTraP2, band interpolation and Boltzmann transport, 5 runs (16 atoms, 10 bands): from 15 s (40 irreducible k-points) to 27 s (1,224 irreducible k-points) on 4 vCPUs (Intel Xeon), summing to 1.7 min.", "Together these used 1.9 vCPU-hours."]}}